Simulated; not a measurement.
{"property": "binding energies and charge levels of a defect pair", "host": "bixbyite In₂O₃", "formula": "In2O3", "space_group": "Ia-3", "defect": "Ga on a site of In next to Zn on a site of In", "symbol": "Ga_In–Zn_In", "method": "The defects' values and the gaps are calculated by DFT, and not measured. The main ones are the hybrid HSE06's, with PBE0's and r²SCAN's beside them where those were obtained. The program is the DFT code (and for some runs version 0.2.0), a plane-wave PAW code, at 420 eV, with one mean-value k-point in each supercell. In every functional the cell is held at r²SCAN's lattice, and the host's sites and the distances between them are r²SCAN's. At each charge r²SCAN relaxed many starts in the small cell (sites, bonds made or broken, spins and random moves), and the best of those in the main cell. HSE06 then relaxed the best few at the charges that might be stable, with further starts where a carrier might settle on one atom. PBE0, whose gap is wider, relaxed HSE06's lowest states again. Charged cells have Kumagai and Oba's correction (Phys. Rev. B 89, 195205), by our own code, with the static permittivity. Band edges are the perfect crystal's in the same functional, a hybrid's from a coarse mesh plus r²SCAN's change to a fine one, and they aren't shifted to the measured gap. As a check of the size, r²SCAN's lowest structures were relaxed again in the large cell. There is no spin–orbit coupling, dispersion term or vibrational energy. Each run's spin is collinear and fixed. Open shells with no net spin were tried only on dangling bonds in a covalent crystal, or where some moments had turned over by themselves. Holes on separate anions were mostly tried only with parallel spins, so their net spin is undecided.", "known_error": "Against 60 measured levels of pairs, most of them in Si and none a deep one in an oxide, this method's HSE06 missed by 0.09 eV on average and by at most 0.42, so close levels or spins may be in the wrong order, and 14 of the 60 came out metastable or at or beyond a band's edge. Against 18 measured binding energies HSE06 missed by 0.21 eV on average and by at most 0.74, nearly always binding too strongly. Other functionals' values weren't checked against measurements. Levels in wide-gap oxides and nitrides are probably less sure, since they move with the share of exact exchange. The large cell moved about 95% of r²SCAN's levels and bindings by 0.09 eV or less, though it tends to move a layered host's further. Searching 61 defects again, with three times the random moves, found a lower state in HSE06 for 5 of them, by 0.2 to 0.5 eV, and at 7 of 183 stable charges.", "definitions": "The two parts are nearest neighbours of their kinds of site, and an interstitial lies beside its partner or on an atom beside it. A binding energy is the separate parts' energy less the pair's, so it's positive where they attract. At a fixed charge the parts share it in the cheapest way that their counted states allow, which may leave a hole (h⁺) or an electron (e⁻) to the crystal. At a given Fermi level each has its own stable charge, and electrons come and go at that level. A neutral defect is the lowest of its neutral state and its charged ones with their carriers given to the crystal, at the band's edge or self-trapped. Each charge has the lowest sites, shape and spin that were found for it, so a level may join states on unlike sites. Levels are thermodynamic. Stable charges, structures and unlabelled values are HSE06's. A level at or just beyond an edge is of a localised state, and may lie inside the real gap, above all where HSE06's is too narrow. Another functional's values are for the same charges, from its own valence band, and may lie outside its own gap. They're left out where no such state was obtained in it, or its lowest isn't counted. A state isn't counted if a carrier has over 30% of its weight spread on the far half of the atoms, so shallow, hydrogen-like levels are missing, and such a donor or acceptor shows as charged across the gap. Nor is one in which the host breaks down at an extreme charge, by joining its anions with more holes than the parts bring or by further atoms leaving their sites, though most that have a milder charge's shape do count, as do most pairs with v_O at +2. Such states weren't searched in full. A state's energy is its cell's less the perfect cell's, with its electrons exchanged at the valence band's top and no reservoir for its atoms. Its nearest atoms are in Å from its middle. An atom's moment is the spin in its share of the cell, which can be a neighbour's dangling bond's. A small v is a vacancy.", "notes_with_values_in_HSE06_unless_they_name_another_method": ["Some of these results are doubtful; see the notes after them."], "band_gap_eV": {"HSE06": 2.6, "PBE0": 3.3, "r2SCAN": 1.66}, "binding_energies": {"at_fixed_charge": [{"reaction": "Ga_In(0) + Zn_In(+1) → Ga_In–Zn_In(+1)", "binding_eV": {"HSE06": 0.11, "PBE0": 0.11, "r2SCAN": 0.06, "r2SCAN_in_the_large_cell": 0.07}}, {"reaction": "Ga_In(0) + Zn_In(0) → Ga_In–Zn_In(0)", "binding_eV": {"HSE06": 0.19, "PBE0": 0.21, "r2SCAN": 0.0, "r2SCAN_in_the_large_cell": 0.02}}, {"reaction": "Ga_In(0) + Zn_In(-1) → Ga_In–Zn_In(-1)", "binding_eV": {"HSE06": 0.0, "PBE0": 0.0, "r2SCAN": -0.01, "r2SCAN_in_the_large_cell": 0.0}}], "by_fermi_level_in_HSE06": [{"fermi_level": "the host's own trapped hole's", "reaction": "Ga_In(+1) + Zn_In(+1) + e⁻ → Ga_In–Zn_In(+1)", "binding_eV": {"HSE06": -0.02}}, {"fermi_level": "mid-gap", "reaction": "Ga_In(0) + Zn_In(-1) → Ga_In–Zn_In(-1)", "binding_eV": {"HSE06": 0.0}}, {"fermi_level": "the conduction band's bottom", "reaction": "Ga_In(0) + Zn_In(-1) → Ga_In–Zn_In(-1)", "binding_eV": {"HSE06": 0.0}}], "between_neutral_defects_in_HSE06": {"binding_eV": {"HSE06": 0.19}, "with_their_carriers_in_the_crystal": []}}, "stable_charges_in_HSE06": [1, 0, -1], "charge_transition_levels": [{"transition": "(+1/0)", "above_valence_band_eV": {"HSE06": 0.52, "PBE0": 0.9, "r2SCAN": 0.06, "r2SCAN_in_the_large_cell": 0.07}, "below_conduction_band_in_HSE06_eV": 2.09}, {"transition": "(0/-1)", "above_valence_band_eV": {"HSE06": 1.01, "PBE0": 1.39, "r2SCAN": 0.53, "r2SCAN_in_the_large_cell": 0.53}, "below_conduction_band_in_HSE06_eV": 1.6}], "parts_alone": {"Ga_In": {"stable_charges_in_HSE06": [1, 0], "charge_transition_levels": [{"transition": "(+1/0)", "above_valence_band_eV": {"HSE06": 0.24, "PBE0": 0.62}, "below_conduction_band_in_HSE06_eV": 2.36}]}, "Zn_In": {"stable_charges_in_HSE06": [1, 0, -1], "charge_transition_levels": [{"transition": "(+1/0)", "above_valence_band_eV": {"HSE06": 0.6, "PBE0": 0.99, "r2SCAN": 0.01, "r2SCAN_in_the_large_cell": 0.01}, "below_conduction_band_in_HSE06_eV": 2.0}, {"transition": "(0/-1)", "above_valence_band_eV": {"HSE06": 0.81, "PBE0": 1.18, "r2SCAN": 0.52, "r2SCAN_in_the_large_cell": 0.52}, "below_conduction_band_in_HSE06_eV": 1.79}]}}, "states": [{"method": "HSE06", "charge": 1, "stable_for_fermi_levels_eV": [0.0, 0.52], "net_spin_μB": 2, "structure": "One Ga lies on a 6-fold site of In, with 6 O at 1.96 to 2.14 Å. One Zn lies on a 6-fold site of In, with 5 O at 1.97 to 2.51 Å. Those two atoms are 3.83 Å apart. Its largest moments, in μB, are 0.86 on O and 0.85 on O.", "energy_eV": {"HSE06": 4103.032}, "of_which_Kumagai_Oba_correction_eV": 0.015, "nearest_atoms": ["Ga -1.24 0.01 1.46", "Zn 1.24 -0.01 -1.46", "O -2.51 -1.26 2.22", "O 2.64 1.01 -2.39", "O -2.04 1.37 2.63", "O 2.44 -0.94 -0.15", "O 0.13 -0.86 2.66", "O 0.23 1.07 0.57", "O -2.32 0.91 -0.01", "O 0.29 -1.33 -2.72", "O -0.11 1.41 -2.33", "O -0.47 -1.50 0.14"], "next_state_found": {"method": "HSE06", "higher_by_eV": {"HSE06": 0.04}, "net_spin_μB": 2, "structure": "One Ga lies on a 6-fold site of In, with 6 O at 1.98 to 2.10 Å. One Zn lies on a 6-fold site of In, with 5 O at 1.97 to 2.56 Å. Those two atoms are 3.53 Å apart. Its largest moments, in μB, are 0.83 on O and 0.76 on O."}}, {"method": "HSE06", "charge": 0, "stable_for_fermi_levels_eV": [0.52, 1.01], "net_spin_μB": 1, "structure": "One Ga lies on a 6-fold site of In, with 6 O at 1.97 to 2.12 Å. One Zn lies on a 6-fold site of In, with 5 O at 2.00 to 2.30 Å. Those two atoms are 3.57 Å apart. Its largest moments, in μB, are 0.85 on O.", "energy_eV": {"HSE06": 4103.548}, "of_which_Kumagai_Oba_correction_eV": 0, "nearest_atoms": ["Ga -1.16 0.00 1.35", "Zn 1.16 0.00 -1.35", "O 0.17 1.10 0.41", "O -2.03 1.27 2.59", "O 2.62 0.90 -2.39", "O 2.46 -1.04 -0.16", "O -2.47 -1.36 2.16", "O -2.46 0.78 -0.04", "O 0.16 -0.95 2.62", "O -0.44 -1.55 0.09", "O -0.13 1.32 -2.43", "O 0.29 -1.43 -2.72"], "next_state_found": {"method": "HSE06", "higher_by_eV": {"HSE06": 0.1}, "net_spin_μB": 1, "structure": "One Ga lies on a 6-fold site of In, with 6 O at 1.96 to 2.07 Å. One Zn lies on a 6-fold site of In, with 5 O at 2.03 to 2.31 Å. Those two atoms are 3.67 Å apart. Its largest moments, in μB, are 0.86 on O."}}, {"method": "HSE06", "charge": -1, "stable_for_fermi_levels_eV": [1.01, 2.6], "net_spin_μB": 0, "structure": "One Ga lies on a 6-fold site of In, with 6 O at 1.99 to 2.10 Å. One Zn lies on a 6-fold site of In, with 6 O at 2.08 to 2.30 Å. Those two atoms are 3.29 Å apart.", "energy_eV": {"HSE06": 4104.554}, "of_which_Kumagai_Oba_correction_eV": 0.27, "nearest_atoms": ["Ga -1.08 0.00 1.24", "Zn 1.08 0.00 -1.24", "O 0.20 1.30 0.44", "O -0.26 -1.33 0.00", "O -2.42 0.86 -0.05", "O 0.18 -0.87 2.63", "O 2.58 -0.95 -0.16", "O -1.99 1.33 2.58", "O -2.45 -1.30 2.16", "O 2.62 0.96 -2.36", "O -0.13 1.39 -2.42", "O 0.30 -1.36 -2.80"], "next_state_found": {"method": "HSE06", "higher_by_eV": {"HSE06": 0.09}, "net_spin_μB": 0, "structure": "One Zn lies on a 6-fold site of In, with 6 O at 2.08 to 2.39 Å. One Ga lies on a 6-fold site of In, with 6 O at 1.94 to 2.16 Å. Those two atoms are 3.85 Å apart."}}], "search": {"charges_tried": [-3, -2, -1, 0, 1, 2], "r2SCAN_relaxations_in_the_small_cell": 242, "r2SCAN_relaxations_in_the_main_cell": 33, "HSE06_relaxations": 31}, "host_crystal": {"lattice": "relaxed in r²SCAN", "primitive_cell_Å": ["5.0785 5.0785 5.0785", "5.0785 -5.0785 -5.0785", "-5.0785 5.0785 -5.0785"], "atoms_Å": ["In 0.0000 0.0000 0.0000", "In 0.0000 5.0785 0.0000", "In 0.0000 0.0000 -5.0785", "In 5.0785 0.0000 0.0000", "In -2.1945 5.0785 -2.5393", "In 7.2731 0.0000 -2.5393", "In 2.1945 0.0000 -2.5393", "In 2.8840 5.0785 -2.5393", "In 2.5393 2.8840 0.0000", "In 2.5393 2.1945 -5.0785", "In 7.6178 2.1945 0.0000", "In -2.5393 2.8840 -5.0785", "In 0.0000 2.5393 -7.2731", "In 5.0785 2.5393 2.1945", "In 5.0785 2.5393 -2.8840", "In 0.0000 2.5393 -2.1945", "O 0.9685 1.4232 -3.7361", "O 4.1100 3.6553 -1.3424", "O -0.9685 3.6553 -3.7361", "O 6.0471 1.4232 -1.3424", "O 0.9685 8.7339 -1.3424", "O 4.1100 -3.6553 -3.7361", "O -0.9685 6.5017 -1.3424", "O 6.0471 -1.4232 -3.7361", "O 1.3424 6.0471 -3.6553", "O 3.7361 -0.9685 -1.4232", "O 1.3424 4.1100 -1.4232", "O 3.7361 0.9685 -3.6553", "O 3.7361 6.0471 3.6553", "O 1.3424 -0.9685 -8.7339", "O 3.7361 4.1100 1.4232", "O 1.3424 0.9685 -6.5017", "O 1.4232 6.4210 0.9685", "O 3.6553 -1.3424 -6.0471", "O 3.6553 6.4210 -0.9685", "O 1.4232 -1.3424 -4.1100", "O 3.6553 3.7361 -4.1100", "O 1.4232 1.3424 -0.9685", "O 1.4232 3.7361 -6.0471", "O 3.6553 1.3424 0.9685"], "static_permittivity_in_r2SCAN_xx_yy_zz": [10.5, 10.5, 10.5], "supercells": {"small": {"atoms": 80, "nearest_image_Å": 10.2}, "main": {"atoms": 160, "nearest_image_Å": 14.4, "matrix": [[-1, 1, 0], [-1, -1, -2], [-1, -2, -1]], "k_point": [-0.02, 0.52, -0.25]}, "large": {"atoms": 320, "nearest_image_Å": 17.6}}}, "notes_on_the_results": {"notes_with_values_in_HSE06_unless_they_name_another_method": ["Ga_In–Zn_In(+1) has a state in which atoms of the host have joined or left their sites to take the further holes, which isn't counted. It would lie under the less positive charges for a Fermi level below 1.18 eV. The state that is given lies 0.83 eV above it.", "Ga_In–Zn_In(+2) has a state in which atoms of the host have joined or left their sites to take the further holes, which isn't counted. It would lie under the less positive charges for a Fermi level below 1.01 eV.", "Zn_In(+1) has a state in which atoms of the host have joined or left their sites to take the further holes, which isn't counted. It would lie under the less positive charges for a Fermi level below 1.16 eV. The state that is given lies 0.91 eV above it.", "Zn_In(+2) has a state in which atoms of the host have joined or left their sites to take the further holes, which isn't counted. It would lie under the less positive charges for a Fermi level below 1.01 eV.", "In HSE06 the host traps a hole by itself, 0.11 eV from the band's edge, so a further one that a defect holds no more than 0.05 eV deeper isn't counted."]}, "run_times": ["search of many r²SCAN relaxations, four at a time, in the small cell, 8 runs (80 atoms): 525 to 2,382 s each on 16 vCPUs (AMD EPYC).", "r²SCAN relaxation, in the main cell, 34 runs: 64 to 460 s each on 8 vCPUs (AMD EPYC, Intel Xeon).", "HSE06 band edges, in the primitive cell (40 atoms): 15 s on 32 vCPUs (AMD EPYC).", "r²SCAN band edges, in the primitive cell, 2 runs (40 atoms): 7 to 12 s each on 32 vCPUs (AMD EPYC).", "HSE06 relaxation, in the main cell, 32 runs: 6 to 31 s each on one H100.", "r²SCAN relaxation, in the large cell: 54 s on 32 vCPUs (AMD EPYC).", "r²SCAN relaxation, in the large cell, 3 runs: 6 to 12 s each on one H100.", "PBE0 relaxation, in the main cell, 5 runs: 7 to 16 s each on one H100.", "PBE0 band edges, in the primitive cell (40 atoms): 12 s on 32 vCPUs (AMD EPYC)."]}